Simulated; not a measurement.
{"material": "amorphous SiO₂/largely crystalline HfO₂ with an oxide layer of 75% Al and 25% V", "family": "dipole layers between amorphous silica and largely crystalline hafnia", "design": {"dopant": "V", "codopant": "Al", "share": 75}, "added_cations_1e14_per_cm2": {"Al": 5.44, "V": 1.81}, "method": "Learned potentials made this structure. NEP89 quenched the two films, and PET-MAD relaxed them, and then, with every mass set to 25 u, melted the middle of the stack at 5000 K, held it at 3200 K for 4.5 ps, cooled it to 1400 K in 9 ps and then to 100 K, and relaxed it. r²SCAN at 500 eV (PAW, Γ point, dipole correction) then relaxed it for up to 12 steps, towards 0.12 eV/Å. Atoms tagged 0 stayed where the potentials put them, and those tagged 2 moved as one body. The undoped stacks' and crystalline oxides' values were calculated beforehand in the DFT code, with the same PAW files. A threshold shift is the vacuum step of a blank, which is the same stack with a layer of HfO₂, less this stack's.", "check_against_measurements": "This method missed its check: for six elements, differences between mean shifts were 0.32 V off, where 0.25 was allowed and predicting no change gives 0.44. That supports a large change's direction, and not its size. The other quantities are unchecked. Measured with Al alone, in other stacks: +40 mV for each 10¹⁴/cm² (Suarez-Segovia et al., IEEE Electron Device Letters), and +0.12 V for 0.56 nm of its oxide (Zheng et al., IEEE Transactions on Electron Devices, 2022). No measured shift was compared for V.", "limits": "There is no silicon channel, gate metal or fixed charge, and the layer was put at the interface by hand. The potentials have no explicit long-range electrostatics. PET-MAD's energies favour large dipoles more than r²SCAN's do, so it probably exaggerates differences between layers. The slab's free faces can set its gap. The melt's height is fixed by an assumed volume for each oxide, which the added thickness mostly repeats.", "note": "This is one small glass. Its step scatters from glass to glass by 0.6 to 1.2 V, depending on the layer, so only the mean of many is a prediction. A state's shares are as the DFT code divides it among the atoms, and another division would give other shares.", "zero_of_the_shifts": "The blank only adds HfO₂ to HfO₂, which should shift nothing, yet its vacuum step lies 0.26 ± 0.05 V from that of the stack with no layer, for an unknown cause. So the zero of these shifts is unsure by about that much, and those from the blank were mostly more negative than the measured ones.", "threshold_shift_of_all_cells_V": {"mean": 0.284, "standard_error": 0.077, "cells": 127, "mean_from_the_stack_with_no_layer": 0.555}, "r2SCAN": {"vacuum_step_hafnia_less_silica_eV": -1.136, "slab_gap_eV": 2.557, "highest_filled_state_shares": {"O": 0.95, "Si": 0.0, "Hf": 0.05, "Al": 0.0, "V": 0.0}, "lowest_empty_state_shares": {"O": 0.24, "Si": 0.0, "Hf": 0.02, "Al": 0.02, "V": 0.72}, "threshold_shift_V": 0.252, "largest_force_left_eV_per_angstrom": 0.111, "dopants": {"Al": {"effective_coordination_number": 4.1, "oxygen_bond_angstrom": 1.786, "share_of_its_oxygens_on_Si": 0.12, "share_of_its_oxygens_on_Hf": 0.71}, "V": {"effective_coordination_number": 3.5, "oxygen_bond_angstrom": 1.695, "share_of_its_oxygens_on_Si": 0.0, "share_of_its_oxygens_on_Hf": 0.75}}, "Si_O_Si_bridges": 47, "oxygens_on_one_Si": 2, "O_O_bonds": 0}, "structure_from_the_learned_potentials": {"cell_angstrom": [10.5, 10.5, 29.0], "elements": "O Si O O O O Si O O O Si O O Si O O Si Si Si O O Si O O O Si Si O Si O O O Si O O Si Si O O Si O Si O Si O O O O Si Si O O Si O O Si O O Si O O O O O O O Si O O O Si O O O Hf O O O O O Hf O O Hf O O Hf O O O Hf O O O Hf O O O Hf O Hf O O O O O O O O O O O Hf O O Hf Hf Hf O O Hf O O Hf Hf Hf Hf Hf Hf Hf O O O Hf Hf Hf O O O O O O Hf O O O Al O O V O Al O O O Al Al Al V Al O O O O O O", "tags": "0100100010110011011101001011001101001001100010000001001000010111011011111122122211121122122121122121112221121222221121222221212221111111211112121111111111111111111111", "positions_angstrom": [[7.891, 5.193, 6.431], [9.314, 1.801, 10.519], [6.822, 0.282, 8.16], [1.609, 0.13, 8.111], [1.93, 1.423, 10.376], [0.536, 1.276, 5.989], [8.693, 3.921, 7.095], [8.406, 7.182, 8.132], [4.032, 9.846, 13.139], [0.491, 7.145, 8.024], [8.751, 4.694, 10.218], [7.798, 1.697, 9.976], [2.058, 3.404, 5.481], [9.74, 7.282, 9.07], [9.614, 6.109, 10.226], [7.094, 8.87, 9.971], [4.563, 2.6, 8.369], [2.033, 7.538, 11.707], [3.046, 4.96, 11.413], [7.229, 5.013, 10.76], [5.439, 8.671, 7.864], [9.941, 9.332, 11.227], [3.94, 5.146, 5.342], [1.858, 6.798, 5.751], [1.796, 5.921, 11.798], [4.308, 0.776, 6.04], [5.91, 5.965, 11.049], [0.832, 8.648, 11.671], [6.03, 9.64, 9.014], [7.02, 7.79, 5.958], [6.378, 9.917, 12.26], [4.216, 1.357, 11.952], [7.302, 1.797, 8.426], [9.802, 8.777, 9.699], [4.41, 7.724, 5.596], [0.564, 7.515, 6.428], [7.166, 8.655, 11.577], [9.622, 7.086, 5.8], [4.414, 2.258, 5.292], [3.177, 2.2, 11.059], [9.75, 0.474, 11.395], [1.221, 1.483, 8.913], [6.127, 2.892, 8.467], [3.434, 6.524, 6.078], [3.061, 5.106, 9.788], [3.928, 3.719, 7.415], [5.436, 10.142, 5.683], [4.317, 1.161, 7.632], [8.194, 6.815, 6.551], [3.628, 3.622, 5.826], [8.135, 2.38, 7.142], [1.48, 0.617, 14.182], [0.884, 2.815, 6.41], [3.536, 6.479, 7.688], [10.148, 1.592, 9.158], [1.424, 10.497, 6.489], [8.848, 4.271, 8.655], [2.868, 0.084, 5.753], [5.616, 8.594, 6.247], [9.402, 3.383, 11.03], [0.703, 9.109, 6.17], [6.466, 7.23, 11.943], [2.682, 3.468, 11.903], [4.889, 10.101, 10.168], [10.112, 3.799, 6.321], [4.056, 2.697, 9.841], [3.675, 6.518, 9.29], [1.507, 2.741, 7.926], [5.279, 6.516, 9.652], [8.7, 8.695, 12.084], [4.885, 10.385, 11.812], [2.95, 7.657, 10.293], [6.432, 3.029, 18.928], [8.582, 6.212, 17.987], [10.186, 0.522, 22.179], [8.438, 9.906, 21.892], [10.069, 6.805, 15.005], [6.686, 9.584, 23.704], [8.437, 7.182, 21.7], [8.434, 1.932, 21.692], [5.667, 8.036, 16.474], [6.849, 8.53, 19.61], [7.185, 4.24, 16.516], [4.935, 8.436, 23.281], [10.218, 8.634, 20.053], [8.673, 0.788, 17.839], [1.435, 8.438, 23.284], [1.434, 4.659, 21.894], [9.188, 8.632, 17.873], [4.935, 9.906, 21.889], [8.435, 3.183, 23.278], [5.754, 6.479, 17.831], [8.436, 4.657, 21.892], [6.993, 1.852, 15.769], [8.573, 7.544, 19.608], [3.187, 1.891, 23.648], [3.19, 7.142, 23.657], [9.888, 4.217, 16.3], [6.686, 5.771, 22.183], [3.221, 6.188, 19.733], [5.168, 2.85, 15.972], [10.012, 0.873, 20.015], [4.933, 4.658, 21.893], [6.682, 7.143, 23.652], [6.684, 1.891, 23.646], [1.758, 9.117, 18.67], [3.449, 9.692, 15.627], [4.932, 7.183, 21.697], [3.411, 0.435, 19.78], [4.933, 1.932, 21.692], [10.182, 1.89, 23.651], [1.435, 9.907, 21.892], [3.185, 0.522, 22.177], [1.432, 7.185, 21.702], [4.033, 1.891, 14.827], [8.258, 1.869, 19.514], [8.437, 8.435, 23.283], [8.835, 8.041, 16.027], [3.184, 9.584, 23.704], [1.432, 1.934, 21.694], [4.934, 3.183, 23.278], [10.187, 9.582, 23.708], [10.183, 7.14, 23.66], [1.327, 7.398, 19.581], [10.185, 5.773, 22.186], [10.328, 4.959, 18.18], [1.434, 3.185, 23.28], [6.687, 0.52, 22.176], [3.184, 5.773, 22.185], [10.395, 10.139, 18.527], [4.465, 8.727, 18.068], [10.221, 6.009, 20.046], [6.632, 0.768, 20.071], [7.058, 4.848, 18.417], [3.133, 10.312, 17.715], [5.247, 7.468, 19.558], [6.684, 4.331, 23.706], [6.704, 5.965, 20.096], [1.539, 3.911, 18.527], [1.158, 0.475, 17.064], [9.429, 1.734, 15.43], [10.185, 4.33, 23.708], [4.908, 1.747, 19.552], [3.183, 4.331, 23.708], [2.625, 7.741, 13.158], [4.452, 1.385, 17.574], [8.372, 3.108, 15.664], [1.027, 6.509, 17.862], [7.126, 9.414, 16.142], [9.97, 5.1, 14.732], [0.631, 4.523, 13.853], [0.322, 0.63, 15.42], [4.62, 5.32, 11.842], [5.408, 4.338, 14.706], [7.223, 6.881, 15.503], [3.64, 8.474, 14.257], [6.812, 5.241, 15.026], [8.128, 0.473, 16.119], [3.114, 4.516, 18.745], [3.168, 0.519, 14.344], [8.84, 3.743, 18.952], [9.557, 9.814, 15.489], [3.749, 3.465, 19.851], [4.063, 4.238, 17.383], [8.31, 4.436, 14.287], [4.698, 7.379, 14.996]]}, "structure_after_r2SCAN": {"cell_angstrom": [10.5, 10.5, 29.0], "elements": "O Si O O O O Si O O O Si O O Si O O Si Si Si O O Si O O O Si Si O Si O O O Si O O Si Si O O Si O Si O Si O O O O Si Si O O Si O O Si O O Si O O O O O O O Si O O O Si O O O Hf O O O O O Hf O O Hf O O Hf O O O Hf O O O Hf O O O Hf O Hf O O O O O O O O O O O Hf O O Hf Hf Hf O O Hf O O Hf Hf Hf Hf Hf Hf Hf O O O Hf Hf Hf O O O O O O Hf O O O Al O O V O Al O O O Al Al Al V Al O O O O O O", "tags": "0100100010110011011101001011001101001001100010000001001000010111011011111122122211121122122121122121112221121222221121222221212221111111211112121111111111111111111111", "positions_angstrom": [[7.891, 5.193, 6.431], [9.321, 1.792, 10.521], [6.822, 0.282, 8.16], [1.609, 0.13, 8.111], [1.924, 1.44, 10.378], [0.536, 1.276, 5.989], [8.693, 3.921, 7.095], [8.406, 7.182, 8.132], [4.377, 9.716, 13.092], [0.491, 7.145, 8.024], [8.764, 4.698, 10.216], [7.807, 1.7, 9.974], [2.058, 3.404, 5.481], [9.74, 7.282, 9.07], [9.633, 6.107, 10.22], [7.144, 8.861, 9.91], [4.563, 2.6, 8.369], [2.137, 7.563, 11.736], [3.095, 4.971, 11.427], [7.26, 5.049, 10.79], [5.439, 8.671, 7.864], [10.022, 9.32, 11.236], [3.94, 5.146, 5.342], [1.858, 6.798, 5.751], [1.856, 5.949, 11.83], [4.308, 0.776, 6.04], [5.94, 6.008, 11.052], [0.912, 8.655, 11.727], [6.03, 9.64, 9.014], [7.02, 7.79, 5.958], [6.594, 10.076, 12.11], [4.2, 1.287, 11.97], [7.302, 1.797, 8.426], [9.87, 8.767, 9.712], [4.41, 7.724, 5.596], [0.564, 7.515, 6.428], [7.251, 8.695, 11.517], [9.622, 7.086, 5.8], [4.414, 2.258, 5.292], [3.191, 2.172, 11.07], [9.779, 0.459, 11.391], [1.221, 1.483, 8.913], [6.127, 2.892, 8.467], [3.434, 6.524, 6.078], [3.091, 5.106, 9.802], [3.928, 3.719, 7.415], [5.436, 10.142, 5.683], [4.317, 1.161, 7.632], [8.194, 6.815, 6.551], [3.628, 3.622, 5.826], [8.135, 2.38, 7.142], [1.963, 0.618, 14.084], [0.884, 2.815, 6.41], [3.536, 6.479, 7.688], [10.147, 1.586, 9.154], [1.424, 10.497, 6.489], [8.848, 4.271, 8.655], [2.868, 0.084, 5.753], [5.616, 8.594, 6.247], [9.41, 3.38, 11.02], [0.703, 9.109, 6.17], [6.468, 7.318, 11.905], [2.76, 3.47, 11.89], [4.913, 10.093, 10.152], [10.112, 3.799, 6.321], [4.088, 2.646, 9.855], [3.699, 6.515, 9.286], [1.507, 2.741, 7.926], [5.306, 6.506, 9.637], [8.775, 8.644, 12.058], [5.035, 10.406, 11.766], [2.99, 7.663, 10.283], [7.122, 2.747, 18.777], [9.277, 5.911, 17.872], [10.905, 0.242, 22.056], [9.158, 9.626, 21.769], [10.67, 6.575, 14.886], [7.406, 9.304, 23.581], [9.156, 6.902, 21.577], [9.153, 1.652, 21.569], [6.274, 7.763, 16.318], [7.554, 8.259, 19.477], [7.792, 4.013, 16.396], [5.655, 8.156, 23.158], [10.9, 8.348, 19.923], [9.305, 0.475, 17.755], [2.154, 8.158, 23.162], [2.154, 4.379, 21.771], [9.879, 8.313, 17.723], [5.654, 9.626, 21.766], [9.154, 2.903, 23.155], [6.425, 6.224, 17.704], [9.155, 4.377, 21.769], [7.581, 1.614, 15.678], [9.263, 7.25, 19.484], [3.906, 1.611, 23.525], [3.909, 6.862, 23.534], [10.503, 3.989, 16.204], [7.405, 5.491, 22.06], [3.918, 5.913, 19.636], [5.768, 2.651, 15.884], [10.701, 0.585, 19.897], [5.652, 4.378, 21.77], [7.402, 6.863, 23.529], [7.404, 1.611, 23.523], [2.433, 8.846, 18.549], [3.848, 9.573, 15.545], [5.651, 6.903, 21.574], [4.116, 0.17, 19.692], [5.652, 1.652, 21.569], [10.901, 1.61, 23.528], [2.154, 9.627, 21.768], [3.904, 0.242, 22.054], [2.151, 6.905, 21.579], [4.624, 1.707, 14.749], [8.951, 1.589, 19.408], [9.156, 8.155, 23.16], [9.444, 7.835, 15.877], [3.903, 9.304, 23.582], [2.151, 1.654, 21.572], [5.653, 2.903, 23.155], [10.906, 9.302, 23.585], [10.902, 6.86, 23.537], [2.03, 7.123, 19.463], [10.904, 5.493, 22.063], [11.026, 4.672, 18.083], [2.153, 2.905, 23.157], [7.406, 0.24, 22.054], [3.903, 5.493, 22.062], [11.051, 9.851, 18.416], [5.146, 8.497, 17.921], [10.924, 5.736, 19.919], [7.328, 0.503, 19.957], [7.754, 4.577, 18.317], [3.772, 10.086, 17.625], [5.947, 7.221, 19.422], [7.404, 4.051, 23.583], [7.408, 5.71, 19.967], [2.2, 3.567, 18.439], [1.768, 0.268, 16.991], [10.006, 1.518, 15.411], [10.904, 4.05, 23.585], [5.607, 1.493, 19.44], [3.903, 4.051, 23.585], [2.84, 7.76, 13.144], [5.093, 1.158, 17.47], [8.953, 2.876, 15.56], [1.803, 6.166, 17.766], [7.733, 9.172, 16.036], [10.58, 4.866, 14.649], [1.289, 4.267, 13.858], [0.901, 0.452, 15.381], [4.659, 5.358, 11.851], [6.028, 4.124, 14.583], [7.812, 6.65, 15.344], [4.008, 8.343, 14.207], [7.444, 4.995, 14.904], [8.72, 0.242, 16.049], [3.748, 4.259, 18.633], [3.627, 0.43, 14.28], [9.524, 3.462, 18.845], [10.177, 9.602, 15.378], [4.461, 3.228, 19.716], [4.675, 4.016, 17.251], [8.932, 4.189, 14.175], [5.147, 7.283, 14.887]]}, "run_times": ["melt and quench of 2 cells with the learned potential PET-MAD, 64 runs (166 atoms): 2,394 to 5,449 s each on 4 vCPUs (AMD EPYC, Intel Xeon).", "r²SCAN relaxation, 128 runs (166 atoms): 111 to 646 s each on 16 vCPUs (AMD EPYC, Intel Xeon).", "HSE06 single point, 4 runs (166 atoms): 408 to 1,117 s each on 16 vCPUs (AMD EPYC, Intel Xeon)."]}